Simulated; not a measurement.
{"formula": "Li6NI3", "space_group": "I4/m", "property": "electric field gradients and quadrupole couplings", "method": {"name": "r²SCAN", "program": "dft", "known_error": "These runs use's own PAW data, which differ from the ground state's."}, "notes": ["The gradients are for atoms at rest. Vzz is the tensor's principal value of largest size. A coupling is the size of eQVzz/h, for the isotope's tabulated quadrupole moment Q (Stone, IAEA, INDC(NDS)-0833, 2021). A site's number counts its element's sites in the structure's order.", "Spin–orbit coupling is left out, which can move the gradients at and beside I. In our tests it moved some heavy elements' by next to nothing, and Bi's in Bi₂Se₃ by over half.", "The remaining notes are on the crystal's structure and ground state.", "The gap in r²SCAN is typically 20 to 30% too narrow, by our tests."], "caution": "The crystal's structure or ground state is in some doubt; see the notes after the results.", "structure": {"cell": {"a": 6.713, "c": 9.568}, "sites": [["Li", "4e", 0, 0, 0.2007], ["Li", "8h", 0.1163, 0.2629, 0], ["N", "2a", 0, 0, 0], ["I", "2b", 0, 0, 0.5], ["I", "4d", 0, 0.5, 0.25]], "relaxed_in": "r²SCAN", "starting_structure": "a calculated one from the Materials Project"}, "values": {"sites": {"Li1": {"Vzz_1e21_V_per_m2": -0.4, "asymmetry": 0.0, "isotope": "7Li", "quadrupole_coupling_size_MHz": 0.387, "highest_NQR_line_MHz": 0.194}, "Li2": {"Vzz_1e21_V_per_m2": -0.37, "asymmetry": 0.14, "isotope": "7Li", "quadrupole_coupling_size_MHz": 0.356, "highest_NQR_line_MHz": 0.179}, "N": {"Vzz_1e21_V_per_m2": -0.57, "asymmetry": 0.0, "isotope": "14N", "quadrupole_coupling_size_MHz": 0.28, "highest_NQR_line_MHz": 0.21}, "I1": {"Vzz_1e21_V_per_m2": -0.121, "asymmetry": 0.0, "Vzz_axis": "along c (towards a neighbouring Li)", "isotope": "127I", "quadrupole_coupling_size_MHz": 2.01, "highest_NQR_line_MHz": 0.602}, "I2": {"Vzz_1e21_V_per_m2": 7.73, "asymmetry": 0.0, "Vzz_axis": "along c", "isotope": "127I", "quadrupole_coupling_size_MHz": 129, "highest_NQR_line_MHz": 38.6}}}, "ground_state": {"method": "r²SCAN", "program": "dft", "energy_above_hull_meV_per_atom": 15, "magnetic_order": "none"}, "notes_on_the_results": {"notes": ["By Löwdin's projections in the DFT code, I1's p orbital along the axis of Vzz holds 1.88 electrons, and the two across it 1.89 each on average; I2's p orbital along the axis of Vzz holds 1.86 electrons, and the two across it 1.89 each on average. These counts move charge from anions to cations, so they compare only between sites with like neighbours, and to about 0.03 electron. In our tests an imbalance of under 0.2 electron followed the gradient poorly.", "The remaining notes are on the crystal's structure and ground state.", "The crystal's relaxation began in space group Cm with 10 atoms in the primitive cell, and ended within 0.03 Å of the higher symmetry of space group I4/m.", "The competing phase LiI in space group P6_3mc has its ions in tetrahedra, and isn't the usual form, which is rock salt."]}, "run_times": {"this_property": ["r²SCAN single point with electric field gradients (10 atoms, 192 k-points): 61 s on 4 vCPUs (Intel Xeon).", "r²SCAN single point (10 atoms, 192 k-points): 22 s on 4 vCPUs (Intel Xeon).", "Together these used 5.5 vCPU-minutes."]}}